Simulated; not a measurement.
{"property": "binding of a point defect to a dislocation", "host": "ZnSe", "host_structure": "zinc-blende", "dislocation": "perfect screw dislocation", "burgers_vector": "1/2⟨110⟩, 4.01 Å long", "line": "⟨110⟩", "form": "another bonding, which relaxed from the start 'glide set, reconstructed with a double period'", "defect": "Zn vacancy", "series": ["Substitutes for Zn, and its vacancy, at the perfect screw dislocation (glide set) in ZnSe, by defect", "Zn vacancy at the dislocations of ZnSe, by dislocation"], "definition": "The defect's energy in the perfect crystal less that at its best place found at the core, each over the same cell without it, so that a positive value means attraction. The defect is defined by the atoms added and removed, and may take any shape. The main value has the Fermi level at the middle of each method's own gap, and on each side the charge that HSE06 makes stable there, among those found. The cores' own bands keep their filling.", "cell": "A periodic cell of 576 atoms, 16.0 Å long along the line, has two straight dislocations of opposite sign. Each lies 20 Å from the nearest other, and the cell was strained to cancel its mean stress, except along the line. They were begun undissociated, and the cell is too small for widely split partials. One dislocation takes the defect.", "method": "Plane-wave PAW DFT in our DFT code, at 0 K, with no vibrations or spin–orbit coupling. Every run has a cutoff of 330 eV (the middle of its fade, and below the program's default for many elements), with our DFT code's larger frozen core for Se, and Gaussian smearing of 0.01 eV. r²SCAN relaxed the structures, at its own lattice. The values in HSE06 and a dielectric-dependent r²SCAN hybrid (15.6% exact exchange, which is 1/ε∞ in r²SCAN) are single points on those. Each supercell's energy follows our DFT code's search for lower electronic states, magnetic ones included. The reference is a perfect supercell of 576 atoms with the same length along the line. Forces are under 0.02 eV/Å, at the k-point (¼, ¼, ¼). Charged cells have Kumagai and Oba's correction, with r²SCAN's static permittivity (a mean of 9.5), and the two cells are aligned by the potential at the atoms farthest from the cores. A charge counts only where our own test finds its carriers bound to the defect, and not spread through the cell or along a core. A carrier that only a hybrid's own relaxation would trap is missed.", "search": "At the core the learned potential PET-MAD made 56 relaxations, from unlike sites and from random leaps. At each charge of the main search another learned potential relaxed 35 starts. In 92 more in all, a neighbour had filled the vacancy. DFT relaxed 29 structures: the lowest of those and some sites picked for their strain or bonding, and at other charges its own lowest and some with a bond opened. The perfect crystal was searched likewise, with 13 in DFT. At the charge 0 in the perfect crystal, r²SCAN's lowest state is a triplet, but the energy in HSE06 is that of another structure (4 Se at 1.93–2.36 Å from the defect's middle), which in r²SCAN has no net spin and lies 0.23 eV higher.", "known_errors": "This kind of calculation missed its small check against measurements. In Si, r²SCAN binds neutral O 44% and neutral B 90% more strongly than measured, and neutral Au 53% more weakly, though measurements average over sites. A weaker check of sites, mostly against images of nitride alloys, passed with 9 of 10: in eight cases in GaN, AlN and diamond (four from one experiment) r²SCAN puts the solute on the observed side of the core, as its size alone would, and in GaN it picks the dislocation that gathers more Al, but not the one that gathers more Mg. Binding energies in other hosts, and the charge levels, are unchecked. In 15 repeats, a cell with 1.8 times the atoms changed r²SCAN's binding by 0.025 eV (3%) on average, and by up to 0.08 eV (20%) for a charged dopant in GaAs. In 5, a longer line changed it by 0.016 eV (1%) on average. In 29 random cases, two searches from different seeds, one twice as wide and neither with exchanges of atoms, gave main values within 0.05 eV in 25. For a vacancy and an interstitial in SiC they differed by 0.6 and 0.7 eV (19 and 66%). In 6 cases the energy at some charge differed by over 0.1 eV, so the other charges and the levels are less sure. On 67 bindings in 14 semiconductors, r²SCAN in VASP differed by 0.024 eV (2%) on average, and at most by 0.18 eV (43%), for Cu in InP. That leaves out five in which VASP ended in another spin state, and those in which it gave no value. In 58 tests of r²SCAN, PBEsol and RPBE on small cells, these settings gave forces within 0.5% of those at 600 eV with the default cores.", "charge": {"at_the_core": 0, "in_the_perfect_crystal": -2}, "binding_energy_eV": {"r²SCAN": 0.67, "HSE06": 1.03, "dielectric-dependent r²SCAN hybrid": 0.84}, "agreement": "All find attraction. They span 0.36 eV, or 43% of their mean size.", "by_charge": {"+2": {"r²SCAN at the core": "1 Se at 2.06 Å from the defect's middle, 0.0 μB, but not stable while the clean core is neutral, so the core itself may hold these carriers", "r²SCAN in the perfect crystal": "1 Se at 2.08 Å from the defect's middle, 0.0 μB, and metastable, as freeing carriers to a band gains 0.44 eV"}, "+1": {"r²SCAN at the core": "1 Se at 1.66 Å from the defect's middle, 1.0 μB, but not stable while the clean core is neutral, so the core itself may hold these carriers", "r²SCAN in the perfect crystal": "4 Se at 2.34–2.35 Å from the defect's middle, 3.0 μB"}, "0": {"r²SCAN at the core": "2 Se at 2.14–2.15 Å from the defect's middle, 0.0 μB", "r²SCAN in the perfect crystal": "4 Se at 2.33–2.34 Å from the defect's middle, 2.0 μB", "binding_eV": {"r²SCAN": 1.92, "HSE06": 2.17}}, "−1": {"r²SCAN at the core": "3 Se at 2.14–2.33 Å from the defect's middle, 1.0 μB", "r²SCAN in the perfect crystal": "4 Se at 2.31–2.36 Å from the defect's middle, 1.0 μB", "binding_eV": {"r²SCAN": 1.18, "HSE06": 1.46}}, "−2": {"r²SCAN at the core": "3 Se at 1.75–2.38 Å from the defect's middle, 0.0 μB", "r²SCAN in the perfect crystal": "4 Se at 2.30–2.31 Å from the defect's middle, 0.0 μB", "binding_eV": {"r²SCAN": 0.77, "HSE06": 0.79}}}, "charge_levels": {"about": "Transitions between the charges that count, in eV above the perfect crystal's valence edge, so with no shallow, hydrogen-like ones. HSE06 has only the charges that r²SCAN makes stable, or nearly so, in or near its gap, at the core or in the crystal. The core's are given only within the window in which the clean core stays neutral, as judged by the clean array's bands and by opening or forming a bond to trap two carriers, with like trials of one. Here it's narrowed by a deeper trap, which separate runs found by relaxing a guest's charged form without the guest.", "r²SCAN": {"crystal's_gap": 1.88, "in_the_perfect_crystal": {"0/−1": 0.16, "−1/−2": 0.46}, "window": [0.12, 1.77], "at_the_core": {"0/−2": 0.89}, "binding_eV_with_the_Fermi_level_at_the_window's_ends": [1.92, 0.77]}, "HSE06": {"crystal's_gap": 2.42, "in_the_perfect_crystal": {"+2/0": 0.29, "0/−2": 0.64}, "window": [0.4, 2.31], "at_the_core": {"0/−2": 1.33}, "binding_eV_with_the_Fermi_level_at_the_window's_ends": [2.17, 0.79]}}, "by_place": {"about": "r²SCAN's binding at each unlike place that it relaxed, with the charge −2 there and in the perfect crystal.", "columns": ["x from the core's middle (Å)", "y", "the clean site's volume (% over the crystal's)", "nearest atoms", "binding (eV)"], "rows": [[-0.8, 0.4, 11.8, "3 Se at 1.75–2.38 Å from the defect's middle", 0.77], [-0.8, 0.4, 11.8, "3 Se at 1.72–2.40 Å from the defect's middle", 0.77], [-1.1, 0.4, 11.8, "1 Zn + 3 Se at 1.80–2.69 Å from the defect's middle", 0.75], [1.4, 3.3, 1.8, "3 Se at 1.89–2.65 Å from the defect's middle", 0.62], [1.4, 3.4, 1.8, "3 Se at 2.06–2.64 Å from the defect's middle", 0.58], [-4.4, 0.3, -1.2, "4 Se at 2.21–2.60 Å from the defect's middle", 0.52], [9.9, -9.7, 0.2, "4 Se at 2.29–2.33 Å from the defect's middle", 0.01, "between the dislocations"]]}, "structures_in_r²SCAN": {"about": "Of the main states. Atoms are given in Å from the middle of the defect, with z along the line, and at the core y normal to {111}. The crystal's nearest neighbours are 2.45 Å apart.", "clean_core": {"period_ang": 4.01, "in_8.01_ang_of_line": {"rings_of_3_4_5_or_7_atoms": {}, "atoms_without_their_four_usual_neighbours": {"Se bonded to 3 Zn": 2, "Zn bonded to 3 Se": 2}}, "shortest_and_longest_bonds_ang": {"Zn–Se": [2.31, 2.59]}, "least_and_greatest_bond_angle_deg": [86, 135]}, "at_the_core": {"ang_from_the_core's_middle": 1.0, "clean_site's_Voronoi_volume_percent_over_the_crystal's": 11.8, "clean_site's_neighbours": {"Se": 3}, "electron's_potential_energy_at_the_clean_site_over_the_far_atoms'_eV": -0.21, "nearest_atoms": "2 Se at 2.14–2.15 Å from the defect's middle", "ang_off_its_site": 0.11, "host_atoms_that_moved_over_0.3_bonds": 2, "moment_added_to_the_cell_muB": 0.0, "atoms": ["Se 0.05 2.07 -0.54", "Se -1.90 -0.90 0.41", "Se 2.47 -1.08 -0.99", "Zn 3.14 -0.17 1.15", "Zn -1.08 3.05 1.39", "Zn -3.24 -0.14 -1.50", "Se 1.75 -1.06 3.08", "Zn -0.18 0.09 3.76", "Zn 2.24 2.99 -0.92", "Zn -2.01 -3.29 0.75", "Zn 1.69 -3.49 -0.78", "Zn -3.33 -0.19 2.18", "Zn -0.20 0.09 -4.07", "Zn -1.12 3.18 -2.30", "Se 3.48 2.25 1.07", "Se 0.00 2.44 3.54", "Se -2.25 -0.98 -3.60", "Se -0.71 -4.16 -1.14"]}, "in_the_perfect_crystal": {"nearest_atoms": "4 Se at 2.30–2.31 Å from the defect's middle", "ang_off_its_site": 0.0, "host_atoms_that_moved_over_0.3_bonds": 0, "moment_added_to_the_cell_muB": 0.0, "charge_correction_eV": 0.31, "atoms": ["Se 1.09 -0.77 -1.88", "Se 1.09 -0.77 1.88", "Se 0.00 2.31 0.00", "Se -2.18 -0.77 0.00", "Zn 2.19 3.23 0.00", "Zn -2.32 -3.15 0.00", "Zn -1.10 3.23 1.90", "Zn -1.10 3.23 -1.90", "Zn -3.41 -0.05 1.90", "Zn -3.41 -0.05 -1.90", "Zn 3.35 -0.05 2.01", "Zn 1.16 -3.15 2.01", "Zn 3.35 -0.05 -2.01", "Zn 1.16 -3.15 -2.01", "Zn 0.07 -0.05 3.91", "Zn 0.07 -0.05 -3.91"]}}, "run_times": ["r²SCAN relaxation of the host alone in the dipole's cell, with a search for lower electronic states, in our DFT code (576 atoms): 44 s on one H100.", "a search of a defect's sites and shapes, with the learned potential PET-MAD, 2 runs (576 atoms): 134 to 287 s each on 16 vCPUs (AMD EPYC 9755, Intel Xeon).", "r²SCAN relaxation of the defect in the dipole's cell, with a search for lower electronic states, in our DFT code, 29 runs (575 atoms): 42 to 99 s each on one H100.", "relaxations with a learned potential, and not DFT, 18 runs (575 atoms): 2 to 24 s each on one shared H100.", "HSE06 single point of the defect in the dipole's cell, with a search for lower electronic states, in our DFT code, 5 runs (575 atoms): 96 to 108 s each on one H100.", "HSE06 single point of the host alone in the dipole's cell, with a search for lower electronic states, in our DFT code (576 atoms): 98 s on one H100.", "r²SCAN relaxation of carriers that the clean core traps, in the dipole's cell, with a search for lower electronic states, in our DFT code, 8 runs (576 atoms): 47 to 140 s each on one H100.", "dielectric-dependent r²SCAN hybrid single point of the defect in the dipole's cell, with a search for lower electronic states, in our DFT code (575 atoms): 143 s on one H100.", "dielectric-dependent r²SCAN hybrid single point of the host alone in the dipole's cell, with a search for lower electronic states, in our DFT code (576 atoms): 144 s on one H100.", "r²SCAN relaxation of the host alone in the perfect supercell, with a search for lower electronic states, in our DFT code (576 atoms): 46 s on one H100.", "r²SCAN relaxation of the defect in the perfect supercell, with a search for lower electronic states, in our DFT code, 13 runs (575 atoms): 43 to 446 s each on one H100.", "HSE06 single point of the defect in the perfect supercell, with a search for lower electronic states, in our DFT code, 6 runs (575 atoms): 97 to 404 s each on one H100.", "HSE06 single point of the host alone in the perfect supercell, with a search for lower electronic states, in our DFT code (576 atoms): 96 s on one H100.", "dielectric-dependent r²SCAN hybrid single point of the defect in the perfect supercell, with a search for lower electronic states, in our DFT code (575 atoms): 134 s on one H100.", "dielectric-dependent r²SCAN hybrid single point of the host alone in the perfect supercell, with a search for lower electronic states, in our DFT code (576 atoms): 143 s on one H100."]}